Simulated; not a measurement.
{"formula": "Y3CoAl3Si2", "space_group": "P-62m", "property": "orbital make-up of the electronic states", "method": {"name": "r²SCAN, with Löwdin's projections of the states", "program": "our DFT code", "known_error": "In our tests on 61 crystals, our DFT code and VASP agreed within 0.05 eV on a centre and 1 point on a share nine times in ten, but another choice of orbitals often changes a share by 10 to 60% of itself, and typically moves a centre by 0.1 eV, or by 0.3 for an early metal's d and 0.7 for a metal's p."}, "notes": ["Our DFT code projects the states on free atoms' orbitals, made orthogonal by Löwdin's method, and our own script averages over energy, so counts and shares are approximate.", "A shell's centre is the mean energy of the middle 80% of its filled states, over all its element's atoms, and its marks are the means around their 10% and 90% points. Its count includes its share of the bonds, so a formally empty shell has one too.", "Energies are from the Fermi level, and states are counted down to −12 eV, or −17 for Y 4d, Al 3p and Si 3p. A shell may have gaps between its marks, so its centre is a mean and needn't be a level. Weight in a distant band can pull a mark far out, and the centre too.", "Densities of states are of both spins, and are converged to about 5%, except beside narrow peaks and in dips. Those at the Fermi level are averaged over about 0.1 eV, so beside a steep edge they take in its tail.", "The rest of the states lies in shells that aren't named, such as most elements' outer s, or in no orbital, as between the atoms. Most metals' empty p shells aren't projected on, so their neighbours' counts and shares take in part of that weight.", "The d shell of Y is wide enough to take in part of the neighbours' states, so its weight in the filled states and at the Fermi level can be too high."], "structure": {"cell": {"a": 6.85, "c": 4.16}, "sites": [["Y", "3f", 0.405, 0, 0], ["Co", "1a", 0, 0, 0], ["Al", "3g", 0.7708, 0, 0.5], ["Si", "2d", "1/3", "2/3", 0.5]], "relaxed_in": "r²SCAN", "starting_structure": "a calculated one from the Open Quantum Materials Database"}, "values": {"filled_shells": {"Y 4d": {"electrons_per_atom": 2.2, "centre_eV": -2.61, "lower_mark_eV": -6.8, "upper_mark_eV": -0.6}, "Co 3d": {"electrons_per_atom": 8.0, "centre_eV": -1.64, "lower_mark_eV": -2.6, "upper_mark_eV": -0.9}, "Al 3p": {"electrons_per_atom": 2.2, "centre_eV": -3.42, "lower_mark_eV": -7.8, "upper_mark_eV": -1.0}, "Si 3p": {"electrons_per_atom": 3.0, "centre_eV": -2.91, "lower_mark_eV": -5.6, "upper_mark_eV": -1.3}}, "states_at_the_fermi_level_per_eV_per_atom": 0.26, "mean_states_per_eV_per_atom_in_ranges_from_the_fermi_level": {"−1.5 to 0 eV": 0.59, "−0.3 to 0 eV": 0.23, "0 to 0.3 eV": 0.35, "0 to 1.5 eV": 0.46}, "shares_at_the_fermi_level_percent": {"Y 4d": 49, "Co 3d": 21, "Al 3p": 16, "Si 3p": 6, "the rest": 7}, "states_at_the_fermi_level_per_eV_per_atom_of_its_element": {"Y 4d": 0.39, "Co 3d": 0.49, "Al 3p": 0.13, "Si 3p": 0.076}}, "ground_state": {"method": "r²SCAN", "program": "our DFT code", "energy_above_hull_meV_per_atom": 0, "magnetic_order": "none"}, "notes_on_the_results": {"notes": ["Within 1.5 eV of the Fermi level the density of states, per eV and atom and averaged over about 0.1 eV, is highest (1.60) at −1.45 eV. It stays above half of that from −2.38 to −1.32 eV, which reaches beyond those 1.5 eV. Within 1.5 eV of the Fermi level it is lowest (0.22) at −0.20 eV."]}, "run_times": {"this_property": ["Our DFT code, r²SCAN single point with density of states (9 atoms, 324 k-points, 1,936-point k-mesh for the density of states): 18 s on 16 vCPUs (AMD EPYC)."]}}